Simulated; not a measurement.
{"formula": "ErCuSi", "space_group": "P6_3/mmc", "property": "orbital make-up of the electronic states", "method": {"name": "r²SCAN, with Löwdin's projections of the states", "program": "our DFT code", "known_error": "In our tests on 61 crystals, our DFT code and VASP agreed within 0.05 eV on a centre and 1 point on a share nine times in ten, but another choice of orbitals often changes a share by 10 to 60% of itself, and typically moves a centre by 0.1 eV, or by 0.3 for an early metal's d and 0.7 for a metal's p."}, "notes": ["Our DFT code projects the states on free atoms' orbitals, made orthogonal by Löwdin's method, and our own script averages over energy, so counts and shares are approximate.", "A shell's centre is the mean energy of the middle 80% of its filled states, over all its element's atoms, and its marks are the means around their 10% and 90% points. Its count includes its share of the bonds, so a formally empty shell has one too.", "Energies are from the Fermi level, and states are counted down to −12 eV, or −17 for Er 5d and Si 3p. A shell may have gaps between its marks, so its centre is a mean and needn't be a level. Weight in a distant band can pull a mark far out, and the centre too.", "Densities of states are of both spins, and are converged to about 5%, except beside narrow peaks and in dips. Those at the Fermi level are averaged over about 0.1 eV, so beside a steep edge they take in its tail.", "The rest of the states lies in shells that aren't named, such as most elements' outer s, or in no orbital, as between the atoms. Most metals' empty p shells aren't projected on, so their neighbours' counts and shares take in part of that weight.", "The d shell of Er is wide enough to take in part of the neighbours' states, so its weight in the filled states and at the Fermi level can be too high.", "The remaining notes are on the crystal's structure and ground state.", "Er is calculated as trivalent, with its 4f electrons held in the core, so their moment and levels are left out. Its PAW file is pslibrary's, regenerated with an added f projector that was set by agreement with VASP."], "caution": "The crystal's structure or ground state is in some doubt; see the notes after the results.", "structure": {"cell": {"a": 4.087, "c": 7.442}, "sites": [["Er", "2a", 0, 0, 0], ["Cu", "2c", "1/3", "2/3", 0.25], ["Si", "2d", "1/3", "2/3", 0.75]], "relaxed_in": "r²SCAN", "starting_structure": "a measured one from the Crystallography Open Database"}, "values": {"filled_shells": {"Er 5d": {"electrons_per_atom": 2.2, "centre_eV": -2.92, "lower_mark_eV": -7.5, "upper_mark_eV": -0.7}, "Cu 3d": {"electrons_per_atom": 9.7, "centre_eV": -3.72, "lower_mark_eV": -4.5, "upper_mark_eV": -2.7}, "Si 3p": {"electrons_per_atom": 3.4, "centre_eV": -2.78, "lower_mark_eV": -5.2, "upper_mark_eV": -0.8}}, "states_at_the_fermi_level_per_eV_per_atom": 0.35, "mean_states_per_eV_per_atom_in_ranges_from_the_fermi_level": {"−1.5 to 0 eV": 0.5, "−0.3 to 0 eV": 0.18, "0 to 0.3 eV": 0.55, "0 to 1.5 eV": 0.41}, "shares_at_the_fermi_level_percent": {"Er 5d": 63, "Si 3p": 15, "Cu 3d": 7, "the rest": 14}, "states_at_the_fermi_level_per_eV_per_atom_of_its_element": {"Er 5d": 0.66, "Cu 3d": 0.078, "Si 3p": 0.16}}, "ground_state": {"method": "r²SCAN", "program": "our DFT code", "energy_above_hull_meV_per_atom": 0, "magnetic_order_without_4f_moments": "none"}, "notes_on_the_results": {"notes": ["Within 1.5 eV of the Fermi level the density of states, per eV and atom and averaged over about 0.1 eV, is highest (0.96) at −0.90 eV. It stays above half of that from −2.53 to −0.68 eV, which reaches beyond those 1.5 eV. Within 1.5 eV of the Fermi level it is lowest (0.13) at −0.20 eV.", "The remaining notes are on the crystal's structure and ground state.", "Only estimates put some other structures of this formula higher, so one may still be lower. They rest partly on a stored DFT result in VASP's r²SCAN, shifted by a fit to the scale of our DFT code's r²SCAN, and partly on a structure that a learned potential relaxed, and DFT didn't."]}, "run_times": {"this_property": ["Our DFT code, r²SCAN single point with density of states (6 atoms, 500 k-points, 3,249-point k-mesh for the density of states): 26 s on 4 vCPUs (AMD EPYC)."]}}